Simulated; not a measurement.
{"step": "CH3NH2* → CH2NH2* + H*", "face": "Mo(321)", "about": "Part of a network of reactions for the thermal atomic layer deposition of Mo on itself. The slab was cut from the crystal at rev-vdW-DF2's lattice (a = 3.149 Å), and is 8.2 Å thick, with its lowest 45% of atoms held. It has narrow (110) terraces, between close-packed steps. In rev-vdW-DF2's tests of this slab with Cl, CO and an adatom, a finer k-mesh than the energies' moved an energy of adsorption by up to 0.02 eV (0.9%), a wider cell (where the site was the same) by 0.010 eV (0.5%), and more held layers by 0.007 eV (0.4%), where the percentages are of those energies' mean size.", "method": "Plane-wave PAW DFT in our DFT code. rev-vdW-DF2 made the structures and vibrations, from starts that learned potentials proposed, and r²SCAN+rVV10, optB88-vdW and RPBE are single points on those structures. optB88-vdW is close kin to rev-vdW-DF2, so their agreement shows little, and RPBE has no dispersion, so it binds large fragments too weakly. A star marks what is adsorbed. Each fragment is alone in its cell on a clean face, where a film that grows is crowded and rough. Energies are electronic, with no zero-point energy unless they say so. The slab is Mo66, with its lowest 30 atoms held, in a cell of 1.11 nm² by 25 Å, with a dipole correction. Its k-mesh is 2×2 shifted for structures and 3×3 for energies, which are extrapolated from a Gaussian smearing of 0.2 eV. Each energy had a search for lower electronic states. rev-vdW-DF2's also tested for a magnet, and the other methods have spin only where it found one. Wavenumbers are with the slab held still, so by the reduced mass the stretch of a bond to one of its atoms is too low, by up to about half where that atom is much the lighter. Reactants and products are each at their lowest found, and apart, from runs that aren't among those timed here. Free molecules and solids were relaxed in rev-vdW-DF2 too, in cells and meshes of their own, and each method has one cutoff for them and the slab. Atoms count as bonded within 1.22 times the sum of their covalent radii plus 0.1 Å, and hollows of different stacking aren't told apart.", "search": "The learned potential PET-MAD began 18 scans and 40 guesses with the bonds half made, and refined the lowest, which it also tried at 24 other places. Another learned potential climbed from 32 copies of the lowest tops. DFT tried 4 of the lowest paths, and a lower one may exist. Moves between sites and conformers are taken to be faster than the step. One calculator jumped between all these structures, which is the likely cause of any warning on its trajectory's energy.", "known_errors": ["Against 15 barriers of small molecules on Ru, Rh, Ir and NiAl, derived from measurements (three are those of functionals that match molecular beams, one of them RPBE), the mean absolute error was 0.41 eV (46% of the mean size) in rev-vdW-DF2, 0.50 (55%) in r²SCAN+rVV10, 0.35 (39%) in optB88-vdW and 0.16 (18%) in RPBE. On average rev-vdW-DF2 put the 7 from the gas 0.56 eV (77%) too low, the 5 splittings on the surface 0.29 eV (31%) too low and the 3 recombinations 0.28 eV (22%) too high. In rev-vdW-DF2, 29 differences between them of over 0.2 eV (0.87 on average) were 58% off, and 86% had the right sign. So rev-vdW-DF2 missed our pass mark (0.2 eV and 25%, with differences under 50% off and 85% right in sign). RPBE met it. Trends between faces are barely tested. No measured case had a halogen, a precursor or a large ligand, or was on Mo or a silicide.", "A random 162 steps were searched again on PET-MAD alone, about three times as hard and from another seed. In rev-vdW-DF2 its top was over 0.1 eV lower (about 14% of a typical barrier) in 24, and that much higher in 11. Only 10 of the lower ones were converged saddles that lead to the products, and those were at most 0.5 eV lower.", "As a test of the program alone, VASP made r²SCAN+rVV10 single points on the same structures for 1099 steps of smaller fragments without spin. Its barriers differed from our DFT code's by a mean 0.004 eV (0.6% of their mean size), and by at most 0.03."], "outcome": "The top is a saddle that was converged on DFT's forces, with a negative curvature along its mode. DFT relaxations from its two sides gave the structures before and after it. Those could stop at 0.05 eV/Å, so either may be a shelf and no true minimum.", "top_above_the_reactants_eV": {"rev-vdW-DF2": 0.63, "r²SCAN+rVV10": 0.63, "optB88-vdW": 0.73, "RPBE": 0.86, "range": "0.23 eV, 32% of their mean size (0.10 eV without RPBE)"}, "top_above_the_free_molecule_eV": {"rev-vdW-DF2": -0.74, "r²SCAN+rVV10": -0.86, "optB88-vdW": -0.66, "RPBE": 0.07, "range": "0.93 eV, 160% of their mean size (0.20 eV without RPBE)", "signs": "differ, but only by RPBE's"}, "reaction_energy_eV": {"rev-vdW-DF2": -0.7, "r²SCAN+rVV10": -0.86, "optB88-vdW": -0.65, "RPBE": -0.58, "range": "0.28 eV, 40% of their mean size (0.21 eV without RPBE)", "signs": "agree"}, "rates": {"about": "By transition-state theory, at kT/h over the highest in free energy of the top and the two sides, with no tunnelling, diffusion or count of equivalent paths. Where two fragments meet, a constant is per site, and is to be multiplied by both coverages. The adsorbate's atoms vibrate harmonically on a rigid slab, with imaginary modes and those under 50 cm⁻¹ raised to that, which understates the entropy of what is loosely bound.", "°C": [200, 300, 400], "forward": {"rev-vdW-DF2_zero_point_change_to_the_top_eV": -0.18, "rev-vdW-DF2_prefactor_over_the_top_at_300_°C_per_s": "5.6e+11", "log10_rate_constant_per_s": {"rev-vdW-DF2": [7.0, 7.8, 8.4], "r²SCAN+rVV10": [6.9, 7.8, 8.4], "optB88-vdW": [5.9, 7.0, 7.7], "RPBE": [4.5, 5.8, 6.7], "range": [2.5, 2.0, 1.7], "range_without_RPBE": [1.1, 0.8, 0.7]}}, "backward": {"rev-vdW-DF2_zero_point_change_to_the_top_eV": -0.02, "rev-vdW-DF2_prefactor_over_the_top_at_300_°C_per_s": "3.7e+12", "log10_rate_constant_per_s": {"rev-vdW-DF2": [-1.4, 1.1, 2.8], "r²SCAN+rVV10": [-3.1, -0.4, 1.6], "optB88-vdW": [-1.9, 0.6, 2.4], "RPBE": [-2.6, 0.1, 2.0], "range": [1.7, 1.5, 1.2], "range_without_RPBE": [1.7, 1.5, 1.2]}}, "from_the_gas": {"about": "Of an ideal gas that is trapped at every collision, and then either leaves or takes this step, on 15 sites a nm².", "collisions_per_site_and_s_at_10_Pa": [14000.0, 13000.0, 12000.0], "log10_chance_per_collision": {"rev-vdW-DF2": [0.0, 0.0, 0.0], "r²SCAN+rVV10": [0.0, 0.0, 0.0], "optB88-vdW": [0.0, 0.0, 0.0], "RPBE": [-4.2, -4.1, -4.1], "range": [4.2, 4.1, 4.1], "range_without_RPBE": [0.0, 0.0, 0.0]}}}, "in_rev-vdW-DF2": {"apart": {"CH3NH2*": "N to 1 Mo", "CH2NH2*": "C to 2 Mo; N to 1 Mo", "H*": "H to 2 Mo"}, "along_the_path": {"before": {"eV_against_the_top_on_the_structures_mesh": -0.61, "parting_C1–H2_Å": 1.1, "bonded": "N to 1 Mo"}, "top": {"eV_against_the_top_on_the_structures_mesh": 0.0, "parting_C1–H2_Å": 1.5, "bonded": "C to 1 Mo; H to 1 Mo; N to 1 Mo"}, "after": {"eV_against_the_top_on_the_structures_mesh": -0.96, "parting_C1–H2_Å": 3.33, "bonded": "C to 1 Mo; H to 3 Mo; N to 1 Mo"}}, "at_the_top": {"bonds_to_the_slab_Å": {"C1–Mo(s)": [2.31], "H2–Mo(s)": [1.85], "N5–Mo(s)": [2.27]}, "own_bonds_Å": {"C1–H3": 1.11, "C1–H4": 1.1, "C1–N5": 1.48, "N5–H6": 1.03, "N5–H7": 1.03}, "bader_charge_e": -0.28, "bader_charges_e": {"C1": 0.06, "H2": -0.09, "H3": 0.02, "H4": 0.04, "N5": -1.05, "H6": 0.37, "H7": 0.38}, "work_function_eV": {"clean": 4.45, "with_it": 3.75}, "d_band_centre_of_the_bonded_atoms_when_clean_eV": -0.15, "largest_move_of_a_slab_atom_Å": 0.11, "wavenumbers_cm-1": "1061i 95 140 185 327 378 493 711 752 949 976 1005 1139 1246 1380 1509 1539 2875 2981 3271 3384", "structure_Å": "C1 0.00 0.00 2.00; H2 0.24 0.63 0.66; H3 -0.90 -0.40 2.50; H4 0.31 0.92 2.52; N5 1.04 -1.05 1.97; H6 1.10 -1.57 2.85; H7 1.97 -0.62 1.79; Mo(s) -1.22 -0.34 0.07; Mo(s) 0.86 -2.30 0.08"}}, "notes": ["No barrier was sought between the gas and its adsorbed state."], "run_times": ["a search for a fragment's poses with the learned potential PET-MAD (73 atoms): 157 s on 16 vCPUs (AMD EPYC).", "a search for a step's saddles with the learned potential PET-MAD (73 atoms): 984 s on 16 vCPUs (Intel Xeon).", "rev-vdW-DF2 search for a saddle and its ends in our DFT code, with the learned potential PET-MAD choosing the steps, 2 runs (73 atoms): 1,183 to 1,259 s each on 16 vCPUs (AMD EPYC, Intel Xeon).", "rev-vdW-DF2 relaxation of a slab in our DFT code (66 atoms): 29 s on 16 vCPUs (AMD EPYC).", "rev-vdW-DF2 single point on a slab in our DFT code, with a search for lower electronic states, 3 runs (66 to 73 atoms): 16 to 355 s each on 16 vCPUs (AMD EPYC).", "r²SCAN+rVV10 single point on a slab in our DFT code, with a search for lower electronic states, 2 runs (66 to 73 atoms): 117 to 199 s each on 16 vCPUs (AMD EPYC).", "optB88-vdW single point on a slab in our DFT code, with a search for lower electronic states, 2 runs (66 to 73 atoms): 36 to 139 s each on 16 vCPUs (AMD EPYC, Intel Xeon).", "RPBE single point on a slab in our DFT code, with a search for lower electronic states, 2 runs (66 to 73 atoms): 34 to 47 s each on 16 vCPUs (AMD EPYC).", "searches for saddles and their ends with a learned potential, and not DFT (73 atoms): 25 s on one shared H100.", "rev-vdW-DF2 force constants of an adsorbate by finite differences in our DFT code, 2 runs (73 atoms): 433 to 558 s each on 16 vCPUs (AMD EPYC, Intel Xeon)."]}